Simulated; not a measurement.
{"film": "borophosphosilicate glass with three B and two P to 14 Si", "guest": "Pb", "method": "Plane-wave PAW DFT in our DFT code, at Γ, in fixed periodic cells with one added atom of the guest. Many starts were proposed by a learned potential, and r²SCAN found every structure here, with a cutoff of 330 eV, coarse grids and a held total spin. Energies are single points at those structures, with a free spin and the program's search for lower electronic states, in r²SCAN, r²SCAN+rVV10 and PBEsol at 570 eV, and in HSE06 and DD-PBE0 at 510 eV. (The cutoffs are smooth, and the program's warnings quote their upper ends, 10% higher.) Another method may prefer another site, spin or path than r²SCAN's. DD-PBE0 is PBE0 with 1/ε∞ of exact exchange, here 0.46. A full shell with a wide gap was tested for a magnetic state only in r²SCAN. There is no spin–orbit coupling, and no thermal or zero-point term. A cell's highest filled and lowest empty Kohn–Sham levels are given where they lie at the guest, shifted for its images, which can put them outside the gap.", "cells": "The film is modelled by 5 periodic cells, with no surface, which were chosen from 12 for a low energy and a wide gap. Each was built from chosen groups, with no dangling bond, by Wooten, Winer and Weaire's bond switching on our own rough springs, at a chosen 2.18 g/cm³, so its chemistry is assumed, and a deposited film has more defects. The learned potential PET-MAD-S 1.6 then relaxed each, with or without a brief anneal, and kept whichever of 40 or more local disturbances lowered it, and r²SCAN+rVV10 relaxed it to zero stress. This record uses 2 of them.", "check_against_measurements": "We found no measured energy of solution or charge level to check these against. Ten ions' bonds in silica, two silicate glasses and As₂Se₃ were a mean of 3.7% from those in X-ray absorption, and mostly too long, which missed our mark of 3%. The measured ions have compensating charges nearby, which these lack, and six are in a glass of another composition.", "known_errors": "Cells scatter by a median 0.14 eV, and in 10 trials another seed's first search moved the stablest energy by a mean of 0.15 eV (each about 6% of a typical one), and at worst by 0.65 eV. In cells four times as large, 9 energies at charge +1 moved by a mean of 0.02 eV (about 1%), 16 at +2 by 0.10 eV (2%), and 10 at higher charges by 0.25 eV (5%), and at worst by 0.53 eV. About a tenth of charged sites have a potential that is centred away from the guest, and can be further off. VASP's r²SCAN, at the same structures, differed from 21 energies of solution by a mean of 0.04 eV (1.5%). A search twice as hard found a site over 0.1 eV lower for 16 of 81 charges, and ended that much higher for 3. Real films have rarer and deeper sites, and other defects, than a few small cells do, and their density may differ.", "film_alone": {"atoms_in_a_cell": {"Si": 28, "B": 6, "P": 4, "O": 75}, "density_g_per_cm3": 2.26, "r²SCAN_permittivity_at_Γ_as_a_median_of_three_cells": {"static": 3.95, "optical": 2.19}, "gap_at_Γ_eV": {"r²SCAN": 5.89, "r²SCAN+rVV10": 5.76, "PBEsol": 5.25, "HSE06": 7.01, "DD-PBE0": 9.91}}, "definitions": "An energy of solution is that of moving one atom from its own crystal (fcc Pb, relaxed in each semilocal method on a dense mesh), or from the vacuum, to the lowest site found in a cell. Any electrons go to or from the middle of that method's gap. A real contact sets another Fermi level, and each eV higher adds the charge × 1 eV, so a negative energy needn't mean that the metal dissolves. A charge is the whole cell's, and needn't be the guest's oxidation state. Its images are corrected by Kumagai and Oba's scheme. Charges from 0 to +3 were tried. A learned potential relaxed over 100 starts in a cell, in its voids and its bonds, and at each charge r²SCAN relaxed the lowest few and some others. The guest replaces no atom, so a slow reaction with the film could end lower. A charge has values only if r²SCAN leaves no loose electron, hole or spin in the film in at least half of the cells, though the film's own bonds may take up or give a pair of electrons. A level under 0 or over the gap lies in a band. Two of the film's atoms count as bonded up to 0.33 Å over their covalent radii's sum, unless both are Si, Ge, B or P and they share two or more N, O or C neighbours. A bond is listed as broken or made only if their distance also changes by over 0.5 Å, and a metal's contacts with metals, Si or Ge aren't listed.", "stablest_charge_at_mid-gap": {"r²SCAN": "0", "r²SCAN+rVV10": "0", "PBEsol": "0", "HSE06": "+2", "DD-PBE0": "+2"}, "its_mean_energy_of_solution_eV": {"from_its_crystal": {"r²SCAN": 0.85, "r²SCAN+rVV10": 0.71, "PBEsol": 0.94}, "from_the_free_atom": {"r²SCAN": -1.96, "r²SCAN+rVV10": -2.39, "PBEsol": -2.4, "HSE06": -1.84, "DD-PBE0": -2.44}}, "references'_moments_μB": {"the_free_atom": 2.0}, "mean_charge_levels_over_the_valence_edge_eV": {"r²SCAN": {"+2/0": 2.74}, "r²SCAN+rVV10": {"+2/0": 2.72}, "PBEsol": {"+2/0": 2.37}, "HSE06": {"+2/0": 3.63}, "DD-PBE0": {"+2/+1": 5.43, "+1/0": 5.55}}, "methods_agree_on": {"the_stablest_charge": false, "the_sign_from_its_crystal": true, "the_sign_from_the_free_atom": true}, "by_charge": {"0": {"mean_from_its_crystal_eV": {"r²SCAN": 0.85, "r²SCAN+rVV10": 0.71, "PBEsol": 0.94}, "mean_from_the_free_atom_eV": {"r²SCAN": -1.96, "r²SCAN+rVV10": -2.39, "PBEsol": -2.4, "HSE06": -1.59, "DD-PBE0": -1.38}, "r²SCAN_lowest_sites": {"cell 1": {"from_its_crystal_eV": 0.87, "film's_bonds_changed": {"broken": {"P–O": 1}, "made": {"B–O": 2}}, "neighbours_Å": "O 2.25, O 2.36, O 2.54", "guest's_Bader_charge_e": 1.57, "cell's_moment_μB": 0, "lowest_empty_level": {"over_the_film's_valence_edge_eV": 3.81, "share_on_the_guest": 0.59}, "atoms_within_3.6_Å_of_the_guest_xyz": "O 1.17 -1.91 0.26; O 0.38 1.06 -2.07; O -1.04 -1.65 -1.63; O -1.95 -2.08 0.71; O -0.95 2.16 1.79; O 1.48 1.58 2.35; Si -1.61 -2.87 -0.67; O 0.88 3.24 0.35; Si 0.54 2.82 1.87; O -2.15 2.73 -0.45; P 1.09 -3.41 0.16"}, "cell 2": {"from_its_crystal_eV": 0.84, "film's_bonds_changed": {"broken": {"P–O": 1}}, "neighbours_Å": "O 2.15, O 2.20, O 2.37", "guest's_Bader_charge_e": 1.45, "cell's_moment_μB": 0, "highest_filled_level": {"over_the_film's_valence_edge_eV": 1.94, "share_on_the_guest": 0.04}, "atoms_within_3.6_Å_of_the_guest_xyz": "O 1.30 0.56 -1.62; O -1.15 1.80 -0.52; O -1.00 -1.31 -1.70; O -2.79 -1.02 0.95; O -1.26 0.72 2.94; O 0.08 -1.51 2.91; Si 1.95 -0.16 -2.83; P -0.33 -2.06 -2.80; P -0.95 3.14 -1.30"}}}, "+1": {"mean_from_its_crystal_eV": {"r²SCAN": 1.2, "r²SCAN+rVV10": 1.02, "PBEsol": 1.54}, "mean_from_the_free_atom_eV": {"r²SCAN": -1.61, "r²SCAN+rVV10": -2.08, "PBEsol": -1.8, "HSE06": -1.6, "DD-PBE0": -1.97}, "r²SCAN_lowest_sites": {"cell 1": {"from_its_crystal_eV": 1.18, "charge_correction_in_that_eV": 0.42, "film's_bonds_changed": "none", "neighbours_Å": "O 2.40, O 2.53", "guest's_Bader_charge_e": 0.9, "cell's_moment_μB": 1.0, "guest's_Hirshfeld_moment_μB": 0.72, "highest_filled_level": {"over_the_film's_valence_edge_eV": 3.4, "share_on_the_guest": 0.64}, "lowest_empty_level": {"over_the_film's_valence_edge_eV": 5.0, "share_on_the_guest": 0.52}, "atoms_within_3.6_Å_of_the_guest_xyz": "O 0.95 -2.19 0.22; O -0.15 0.87 -2.37; O -1.36 -1.88 -1.73; O 1.03 1.84 2.04; O -1.28 2.35 1.22; Si 0.14 3.06 1.51; O -2.36 -2.59 0.64; O 3.41 0.58 -0.86"}, "cell 2": {"from_its_crystal_eV": 1.23, "charge_correction_in_that_eV": 0.41, "film's_bonds_changed": "none", "neighbours_Å": "O 2.42, O 2.43", "guest's_Bader_charge_e": 0.87, "cell's_moment_μB": 1.0, "guest's_Hirshfeld_moment_μB": 0.7, "highest_filled_level": {"over_the_film's_valence_edge_eV": 3.1, "share_on_the_guest": 0.64}, "lowest_empty_level": {"over_the_film's_valence_edge_eV": 4.71, "share_on_the_guest": 0.57}, "atoms_within_3.6_Å_of_the_guest_xyz": "O -0.19 2.19 -1.03; O -0.76 -1.08 -2.04; O 0.77 -1.64 2.33; O 1.32 0.89 -2.49; O -2.51 -1.51 0.77; O -0.86 0.32 2.92; P 0.53 2.23 -2.32; Si -0.36 -1.15 3.39"}}}, "+2": {"mean_from_its_crystal_eV": {"r²SCAN": 1.27, "r²SCAN+rVV10": 1.04, "PBEsol": 1.45}, "mean_from_the_free_atom_eV": {"r²SCAN": -1.54, "r²SCAN+rVV10": -2.06, "PBEsol": -1.9, "HSE06": -1.84, "DD-PBE0": -2.44}, "r²SCAN_lowest_sites": {"cell 1": {"from_its_crystal_eV": 1.27, "charge_correction_in_that_eV": 1.65, "film's_bonds_changed": "none", "neighbours_Å": "O 2.31, O 2.37, O 2.57", "guest's_Bader_charge_e": 1.6, "cell's_moment_μB": 0, "lowest_empty_level": {"over_the_film's_valence_edge_eV": 2.5, "share_on_the_guest": 0.61}, "atoms_within_3.6_Å_of_the_guest_xyz": "O 1.17 -1.96 0.33; O 0.18 1.06 -2.11; O -1.11 -1.72 -1.55; O -1.12 2.33 1.40; O 1.24 1.76 2.04; O -2.08 -2.30 0.81; Si -1.67 -2.96 -0.61; Si 0.32 3.03 1.66"}, "cell 2": {"from_its_crystal_eV": 1.27, "charge_correction_in_that_eV": 1.66, "film's_bonds_changed": "none", "neighbours_Å": "O 2.32, O 2.35, O 2.51", "guest's_Bader_charge_e": 1.56, "cell's_moment_μB": 0, "lowest_empty_level": {"over_the_film's_valence_edge_eV": 3.08, "share_on_the_guest": 0.57}, "atoms_within_3.6_Å_of_the_guest_xyz": "O -0.80 -0.84 -2.01; O -0.48 2.14 -0.85; O -2.38 -0.56 0.59; O 0.28 -1.19 2.54; O 1.18 1.26 -2.43; O -0.87 1.12 2.66; O -1.30 -2.89 0.34; P 0.27 2.50 -2.09; Si -2.75 -2.15 0.26; P -0.16 -1.66 -3.08; Si -0.79 -0.33 3.41"}}}}, "charges_with_no_value": {"+3": "In r²SCAN a hole lies in the film, or in a new bond between its anions, in most or all of the cells."}, "doubts": ["Some of these results are doubtful; see the notes after them."], "notes_on_the_results": {"doubts": ["No lower charge than the stablest was tried."]}, "run_times": ["the guest's starting places, by geometry alone, 2 runs: 8 to 12 s each on 4 vCPUs (AMD EPYC 9755).", "relaxations with a learned potential, and not DFT, 16 runs (114 atoms): 3 to 27 s each on one shared H100.", "relaxations at each charge, in r²SCAN at the searches' cutoff, in our DFT code, 2 runs (114 atoms): 139 to 149 s each on one H100.", "single points in r²SCAN, then r²SCAN+rVV10, then PBEsol, with the search for lower states, in our DFT code, 8 runs (113 to 114 atoms): 68 to 235 s each on 8 vCPUs (AMD EPYC, AMD EPYC 9755, Intel Xeon).", "single points in HSE06, then DD-PBE0, with the search for lower states, in our DFT code, 2 runs (113 atoms): 15 to 17 s each on one H200.", "relaxations at each charge, in r²SCAN at the searches' cutoff, in our DFT code, 2 runs (114 atoms): 501 to 571 s each on 4 vCPUs (AMD EPYC 9755).", "relaxations of the film with the guest taken out, in r²SCAN at the searches' cutoff, in our DFT code, 2 runs (113 atoms): 343 to 524 s each on 4 vCPUs (AMD EPYC 9755).", "single points in r²SCAN, with the search for lower states, in our DFT code, 2 runs (113 atoms): 66 to 179 s each on 8 vCPUs (AMD EPYC 9755).", "single points in HSE06, then DD-PBE0, with the search for lower states, in our DFT code, 6 runs (114 atoms): 18 to 36 s each on one H100.", "the free atom in r²SCAN, in our DFT code (1 atoms): 520 s on 8 vCPUs (AMD EPYC).", "the free atom in r²SCAN+rVV10, in our DFT code (1 atoms): 533 s on 8 vCPUs (AMD EPYC).", "the free atom in PBEsol, in our DFT code (1 atoms): 472 s on 8 vCPUs (AMD EPYC).", "the free atom in HSE06, in our DFT code (1 atoms): 110 s on 8 vCPUs (AMD EPYC).", "the free atom in DD-PBE0, in our DFT code (1 atoms): 110 s on 8 vCPUs (AMD EPYC 9755).", "the guest's own crystal, relaxed in r²SCAN, in our DFT code (1 atoms): 16 s on 8 vCPUs (AMD EPYC).", "the guest's own crystal, relaxed in r²SCAN+rVV10, in our DFT code (1 atoms): 16 s on 8 vCPUs (AMD EPYC).", "the guest's own crystal, relaxed in PBEsol, in our DFT code (1 atoms): 12 s on 8 vCPUs (AMD EPYC)."]}